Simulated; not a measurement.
{"formula": "NaPuVF6", "space_group": "P-31c", "property": "refractive index and optical absorption", "method": {"name": "r²SCAN+U by independent particles, moved to HSE06's gap, without excitons, local fields, phonons or spin–orbit coupling", "program": "dft", "known_error": "We have no test on magnets, and in our tests on 54 other crystals with direct gaps over 1.2 eV, it missed the refractive index measured below the gap by 3% on average."}, "notes": ["Spin–orbit coupling, which is left out, splits a partly filled f shell, and may change the gap and this spectrum markedly.", "The onsets share the error of HSE06's gap. We have no test on such magnets, and in our tests on four magnetic dioxides of actinides HSE06 missed the measured gap by 0.3 eV on average.", "The remaining notes are on the crystal's structure and ground state.", "A partly filled 5f shell has several states in r²SCAN, and a calculation can end in one that is up to 0.1 eV per atom above the lowest, with another gap and another ranking of the magnetic orders.", "r²SCAN puts the filled 5f levels of plutonium too high and the empty ones too low, so the real gap may be much wider than r²SCAN's, as it was by 1.5 to 2 eV in our tests of three dioxides.", "r²SCAN+U can choose the wrong magnetic order, or give one to a crystal that really has none."], "caution": "Some of these results are doubtful; see the notes after them.", "structure": {"cell": {"a": 5.489, "c": 10.192}, "sites": [["Na", "2c", "1/3", "2/3", 0.25], ["Pu", "2b", 0, 0, 0], ["V", "2d", "2/3", "1/3", 0.25], ["F", "12i", 0.0244, 0.3514, 0.6342]], "relaxed_in": "r²SCAN+U (U = 1 eV on V)", "starting_structure": "a calculated one from the Alexandria database"}, "values": {"refractive_index_at_long_wavelengths": 1.57, "electronic_permittivity": 2.46, "refractive_index_at_589_nm": 1.64, "refractive_index_at_589_nm_by_polarisation": {"across c": 1.63, "along c": 1.66}, "birefringence_at_long_wavelengths": 0.035, "birefringence_at_589_nm": 0.069, "abbe_number": null, "onset_of_direct_absorption_at_1_per_μm_eV": 2.76, "onset_above_band_gap_eV": 0.06, "onset_of_direct_absorption_at_10_per_μm_eV": 2.85, "direct_absorption_at_589_nm_per_μm": 0, "efficiency_of_an_ideal_solar_cell_0.5_μm_thick_by_direct_absorption_percent": 5.9}, "ground_state": {"method": "r²SCAN+U", "program": "dft", "energy_above_hull_meV_per_atom": 70, "magnetic_order": "ferromagnetic", "kind_of_order_is_decided_in_this_method": false}, "notes_on_the_results": {"notes": ["Every transition is moved up by 1.68 eV, which makes the least direct gap 2.73 eV, as in HSE06. The band gap in HSE06 is 2.70 eV, and without phonons nothing is absorbed between the two.", "The transition across r²SCAN+U's least direct gap, at M, is forbidden or nearly so: its Kane energy 2|p|²/m is under 0.01 eV. No transition at that point up to 3.0 eV higher has a mean Kane energy of 1 eV.", "The polarisations' onsets lie close together: their spread, from where one reaches 1 per μm to where all do, is 0.04 eV.", "Up to 10 eV, the mean ε₂, smoothed, has peaks of 2.6 at 2.9 eV and 1.0 at 6.4 eV.", "The mean index rises by 0.1340 from 656 to 486 nm, for an Abbe number of 4.8, which doesn't count, since the crystal absorbs at or near those wavelengths.", "Sunlight (AM1.5G) offers 4.0 mA/cm² above the band gap of 2.70 eV, of which a film 500 nm thick on a mirror, with no reflection at its front, absorbs 2.7. With only the radiative loss of a perfect absorber with that gap, a film's efficiency would be 5.9%. That is as uncertain as the absorption near the edge.", "The shift exceeds the gap that it corrects, so the strength of the absorption near the edge is uncertain. Where that absorption is strong, the index is uncertain too, even at long wavelengths. In a magnet one shift for all transitions is crude, and those within an ion's own shell, which colour many such crystals, are missing. Its magnetic order, with its orbitals, has less symmetry than the given structure, and so adds to any difference between polarisations. Domains, or warmth, would average that part out. With Pu, spin–orbit coupling could lower the edge by as much as 1.2 eV. If p, d or f levels of Pu form a band edge, spin–orbit coupling mixes them, which can brighten a weak or forbidden transition, though not one that parity forbids. r²SCAN+U misplaces the f levels of Pu, so the transitions from or to them are unreliable.", "The order of its spins splits polarisations that the given structure makes alike, so the spread of the onsets is unsure, and the birefringence may owe something to that order.", "The remaining notes are on the crystal's structure and ground state.", "The ground state's moments on plutonium are the spins alone, without the orbital moments that spin–orbit coupling brings. The real moments on plutonium, and their order, may be quite different, or they may vanish.", "A distortion to a lower symmetry strains the crystal by up to 1.0% and shifts atoms by up to 0.03 Å, which is averaged out in the structure that is given."]}, "run_times": {"this_property": ["HSE06 single point with band energies, 2 runs (18 atoms, 30 k-points, bands at 3 k-points, spin-polarised): 4.2 to 5.2 min each on 16 vCPUs.", "PBEsol+U single point, 2 runs (18 atoms, 12 k-points, spin-polarised): 17 to 31 s each on 4 vCPUs (AMD EPYC).", "PBEsol+U search for the lowest filling of the orbitals (18 atoms, 12 k-points, spin-polarised, light settings): 66 s on 4 vCPUs (Intel Xeon).", "r²SCAN+U single point with independent-particle optics, 2 runs (18 atoms, 168 k-points, spin-polarised): 2.3 min (1 k-point for the optics, 58 empty bands) and 14 min (91 empty bands) on 16 vCPUs.", "Together these used 7.0 vCPU-hours."]}}